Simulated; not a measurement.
{"series": "Monolayers of NbOI₂'s type, with X, Cl and I (Cl above, I below)", "what_changes": "the element X", "about": "These values are gathered from the members' own records, and the series may have further members that aren't given here. A pair of members is compared in the methods that have both. The methods disagree on it if two put it in opposite orders, each by more than any stated margin, and it's otherwise too close to tell if one is within that margin. Signs are counted likewise. A percentage is null where the mean size is within the margin. Agreement between methods doesn't show that they're right.", "quantities": [{"quantity": "the size of the polarisation along x, in pC/m", "methods_and_checks": ["Plane-wave PAW DFT in VASP, for free-standing layers with static nuclei, each in its method's own structure. Any values in HSE06 or the RPA are instead single points on the r²SCAN+rVV10 structures. Each layer's type of structure is assumed, and it may never have been made in that form. The layer has metal–oxygen chains along x, which halogens bridge along y, in a rectangular cell of 8 atoms. Its polar shift is the metals' along x, from midway between their oxygens. The pairing is the difference between the long and short metal–metal distances along y. The barrier is the top of the path over the polar form, with that form's lattice held. Polarisations, energies and gaps weren't checked against measurements. r²SCAN+rVV10's polar displacements are 21% off those measured in bulk crystals."], "members": [{"member": "NbOClI (Cl above, I below)", "r²SCAN+rVV10": 123.0, "r²SCAN": 141.0, "PBEsol": 101.0, "HSE06": 120.0, "LDA": 0.0}, {"member": "TaOClI (Cl above, I below)", "r²SCAN+rVV10": 0.0, "r²SCAN": 0.0, "PBEsol": 0.0, "LDA": 0.0}], "agreement": {"margin": 2.0, "all methods": {"on_each_member's_sign": {"agree": 0, "disagree": 0, "too_close_to_tell": 2}, "on_each_pair's_order": {"agree": 0, "disagree": 0, "too_close_to_tell": 1}}, "r²SCAN against r²SCAN+rVV10": {"on_each_member's_sign": {"agree": 1, "disagree": 0, "too_close_to_tell": 1}, "on_each_pair's_order": {"agree": 1, "disagree": 0}, "mean_difference": 9.0, "mean_absolute_difference_as_percent_of_the_mean_size": 14.6, "mean_absolute_difference_in_changes_between_members_as_percent_of_their_mean_size": 14.6}, "PBEsol against r²SCAN+rVV10": {"on_each_member's_sign": {"agree": 1, "disagree": 0, "too_close_to_tell": 1}, "on_each_pair's_order": {"agree": 1, "disagree": 0}, "mean_difference": -11.0, "mean_absolute_difference_as_percent_of_the_mean_size": 17.9, "mean_absolute_difference_in_changes_between_members_as_percent_of_their_mean_size": 17.9}, "LDA against r²SCAN+rVV10": {"on_each_member's_sign": {"agree": 0, "disagree": 0, "too_close_to_tell": 2}, "on_each_pair's_order": {"agree": 0, "disagree": 0, "too_close_to_tell": 1}, "mean_difference": -61.5, "mean_absolute_difference_as_percent_of_the_mean_size": 100.0, "mean_absolute_difference_in_changes_between_members_as_percent_of_their_mean_size": 100.0}}}, {"quantity": "the energy with no polar shift over the polar form's, on that form's lattice, in meV per cell", "methods_and_checks": ["Plane-wave PAW DFT in VASP, for free-standing layers with static nuclei, each in its method's own structure. Any values in HSE06 or the RPA are instead single points on the r²SCAN+rVV10 structures. Each layer's type of structure is assumed, and it may never have been made in that form. The layer has metal–oxygen chains along x, which halogens bridge along y, in a rectangular cell of 8 atoms. Its polar shift is the metals' along x, from midway between their oxygens. The pairing is the difference between the long and short metal–metal distances along y. The barrier is the top of the path over the polar form, with that form's lattice held. Polarisations, energies and gaps weren't checked against measurements. r²SCAN+rVV10's polar displacements are 21% off those measured in bulk crystals."], "members": [{"member": "NbOClI (Cl above, I below)", "r²SCAN+rVV10": 24.13, "r²SCAN": 44.66, "PBEsol": 8.98, "LDA": -0.01, "HSE06": 59.57}, {"member": "TaOClI (Cl above, I below)", "r²SCAN+rVV10": 0.0, "r²SCAN": -0.02, "PBEsol": 0.0, "LDA": 0.0}], "agreement": {"margin": 0.5, "all methods": {"on_each_member's_sign": {"agree": 0, "disagree": 0, "too_close_to_tell": 2}, "on_each_pair's_order": {"agree": 0, "disagree": 0, "too_close_to_tell": 1}}, "r²SCAN against r²SCAN+rVV10": {"on_each_member's_sign": {"agree": 1, "disagree": 0, "too_close_to_tell": 1}, "on_each_pair's_order": {"agree": 1, "disagree": 0}, "mean_difference": 10.3, "mean_absolute_difference_as_percent_of_the_mean_size": 85.2, "mean_absolute_difference_in_changes_between_members_as_percent_of_their_mean_size": 85.2}, "PBEsol against r²SCAN+rVV10": {"on_each_member's_sign": {"agree": 1, "disagree": 0, "too_close_to_tell": 1}, "on_each_pair's_order": {"agree": 1, "disagree": 0}, "mean_difference": -7.57, "mean_absolute_difference_as_percent_of_the_mean_size": 62.8, "mean_absolute_difference_in_changes_between_members_as_percent_of_their_mean_size": 62.8}, "LDA against r²SCAN+rVV10": {"on_each_member's_sign": {"agree": 0, "disagree": 0, "too_close_to_tell": 2}, "on_each_pair's_order": {"agree": 0, "disagree": 0, "too_close_to_tell": 1}, "mean_difference": -12.1, "mean_absolute_difference_as_percent_of_the_mean_size": 100.0, "mean_absolute_difference_in_changes_between_members_as_percent_of_their_mean_size": 100.0}}}, {"quantity": "the polar shift along x, in Å", "methods_and_checks": ["Plane-wave PAW DFT in VASP, for free-standing layers with static nuclei, each in its method's own structure. Any values in HSE06 or the RPA are instead single points on the r²SCAN+rVV10 structures. Each layer's type of structure is assumed, and it may never have been made in that form. The layer has metal–oxygen chains along x, which halogens bridge along y, in a rectangular cell of 8 atoms. Its polar shift is the metals' along x, from midway between their oxygens. The pairing is the difference between the long and short metal–metal distances along y. The barrier is the top of the path over the polar form, with that form's lattice held. Polarisations, energies and gaps weren't checked against measurements. r²SCAN+rVV10's polar displacements are 21% off those measured in bulk crystals."], "members": [{"member": "NbOClI (Cl above, I below)", "r²SCAN+rVV10": 0.109, "r²SCAN": 0.129, "PBEsol": 0.084, "LDA": 0.0}, {"member": "TaOClI (Cl above, I below)", "r²SCAN+rVV10": 0.0, "r²SCAN": 0.0, "PBEsol": 0.0, "LDA": 0.0}], "agreement": {"margin": 0.01, "all methods": {"on_each_member's_sign": {"agree": 0, "disagree": 0, "too_close_to_tell": 2}, "on_each_pair's_order": {"agree": 0, "disagree": 0, "too_close_to_tell": 1}}, "r²SCAN against r²SCAN+rVV10": {"on_each_member's_sign": {"agree": 1, "disagree": 0, "too_close_to_tell": 1}, "on_each_pair's_order": {"agree": 1, "disagree": 0}, "mean_difference": 0.01, "mean_absolute_difference_as_percent_of_the_mean_size": 18.3, "mean_absolute_difference_in_changes_between_members_as_percent_of_their_mean_size": 18.3}, "PBEsol against r²SCAN+rVV10": {"on_each_member's_sign": {"agree": 1, "disagree": 0, "too_close_to_tell": 1}, "on_each_pair's_order": {"agree": 1, "disagree": 0}, "mean_difference": -0.0125, "mean_absolute_difference_as_percent_of_the_mean_size": 22.9, "mean_absolute_difference_in_changes_between_members_as_percent_of_their_mean_size": 22.9}, "LDA against r²SCAN+rVV10": {"on_each_member's_sign": {"agree": 0, "disagree": 0, "too_close_to_tell": 2}, "on_each_pair's_order": {"agree": 0, "disagree": 0, "too_close_to_tell": 1}, "mean_difference": -0.0545, "mean_absolute_difference_as_percent_of_the_mean_size": 100.0, "mean_absolute_difference_in_changes_between_members_as_percent_of_their_mean_size": 100.0}}}, {"quantity": "the gap, in eV", "methods_and_checks": ["Plane-wave PAW DFT in VASP, for free-standing layers with static nuclei, each in its method's own structure. Any values in HSE06 or the RPA are instead single points on the r²SCAN+rVV10 structures. Each layer's type of structure is assumed, and it may never have been made in that form. The layer has metal–oxygen chains along x, which halogens bridge along y, in a rectangular cell of 8 atoms. Its polar shift is the metals' along x, from midway between their oxygens. The pairing is the difference between the long and short metal–metal distances along y. The barrier is the top of the path over the polar form, with that form's lattice held. Polarisations, energies and gaps weren't checked against measurements. r²SCAN+rVV10's polar displacements are 21% off those measured in bulk crystals."], "members": [{"member": "NbOClI (Cl above, I below)", "r²SCAN+rVV10": 1.041, "r²SCAN": 1.075, "PBEsol": 0.708, "PBEsol with spin–orbit coupling": 0.69, "LDA": 0.565, "HSE06": 1.748}, {"member": "TaOClI (Cl above, I below)", "r²SCAN+rVV10": 1.149, "r²SCAN": 1.142, "PBEsol": 0.815, "PBEsol with spin–orbit coupling": 0.764, "LDA": 0.783, "HSE06": 1.789}], "agreement": {"margin": 0.02, "all methods": {"on_each_member's_sign": {"agree": 2, "disagree": 0}, "on_each_pair's_order": {"agree": 1, "disagree": 0}}, "r²SCAN against r²SCAN+rVV10": {"on_each_member's_sign": {"agree": 2, "disagree": 0}, "on_each_pair's_order": {"agree": 1, "disagree": 0}, "mean_difference": 0.0135, "mean_absolute_difference_as_percent_of_the_mean_size": 1.9, "mean_absolute_difference_in_changes_between_members_as_percent_of_their_mean_size": 38.0}, "PBEsol against r²SCAN+rVV10": {"on_each_member's_sign": {"agree": 2, "disagree": 0}, "on_each_pair's_order": {"agree": 1, "disagree": 0}, "mean_difference": -0.334, "mean_absolute_difference_as_percent_of_the_mean_size": 30.5, "mean_absolute_difference_in_changes_between_members_as_percent_of_their_mean_size": 0.9}, "PBEsol with spin–orbit coupling against r²SCAN+rVV10": {"on_each_member's_sign": {"agree": 2, "disagree": 0}, "on_each_pair's_order": {"agree": 1, "disagree": 0}, "mean_difference": -0.368, "mean_absolute_difference_as_percent_of_the_mean_size": 33.6, "mean_absolute_difference_in_changes_between_members_as_percent_of_their_mean_size": 31.5}, "LDA against r²SCAN+rVV10": {"on_each_member's_sign": {"agree": 2, "disagree": 0}, "on_each_pair's_order": {"agree": 1, "disagree": 0}, "mean_difference": -0.421, "mean_absolute_difference_as_percent_of_the_mean_size": 38.4, "mean_absolute_difference_in_changes_between_members_as_percent_of_their_mean_size": 101.9}, "HSE06 against r²SCAN+rVV10": {"on_each_member's_sign": {"agree": 2, "disagree": 0}, "on_each_pair's_order": {"agree": 1, "disagree": 0}, "mean_difference": 0.673, "mean_absolute_difference_as_percent_of_the_mean_size": 61.5, "mean_absolute_difference_in_changes_between_members_as_percent_of_their_mean_size": 62.0}}}]}